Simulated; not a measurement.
{"material": "amorphous SiO₂/largely crystalline HfO₂ with an oxide layer of Tl", "family": "dipole layers between amorphous silica and largely crystalline hafnia", "design": {"dopant": "Tl", "codopant": null, "share": 50}, "added_cations_1e14_per_cm2": {"Tl": 7.26}, "method": "Learned potentials made this structure. NEP89 quenched the two films, and PET-MAD relaxed them, and then, with every mass set to 25 u, melted the middle of the stack at 5000 K, held it at 3200 K for 4.5 ps, cooled it to 1400 K in 9 ps and then to 100 K, and relaxed it. r²SCAN at 500 eV (PAW, Γ point, dipole correction) then relaxed it for up to 12 steps, towards 0.12 eV/Å. Atoms tagged 0 stayed where the potentials put them, and those tagged 2 moved as one body. The undoped stacks' and crystalline oxides' values were calculated beforehand in the DFT code, with the same PAW files. A threshold shift is the vacuum step of a blank, which is the same stack with a layer of HfO₂, less this stack's.", "check_against_measurements": "This method missed its check: for six elements, differences between mean shifts were 0.32 V off, where 0.25 was allowed and predicting no change gives 0.44. That supports a large change's direction, and not its size. The other quantities are unchecked. No measured shift was compared for Tl.", "limits": "There is no silicon channel, gate metal or fixed charge, and the layer was put at the interface by hand. The potentials have no explicit long-range electrostatics. PET-MAD's energies favour large dipoles more than r²SCAN's do, so it probably exaggerates differences between layers. The slab's free faces can set its gap. The melt's height is fixed by an assumed volume for each oxide, which the added thickness mostly repeats.", "note": "This is one small glass. Its step scatters from glass to glass by 0.6 to 1.2 V, depending on the layer, so only the mean of many is a prediction. A state's shares are as the DFT code divides it among the atoms, and another division would give other shares.", "zero_of_the_shifts": "The blank only adds HfO₂ to HfO₂, which should shift nothing, yet its vacuum step lies 0.26 ± 0.05 V from that of the stack with no layer, for an unknown cause. So the zero of these shifts is unsure by about that much, and those from the blank were mostly more negative than the measured ones.", "threshold_shift_of_all_cells_V": {"mean": -1.111, "standard_error": 0.082, "cells": 122, "mean_from_the_stack_with_no_layer": -0.859}, "r2SCAN": {"vacuum_step_hafnia_less_silica_eV": -0.697, "slab_gap_eV": 3.308, "highest_filled_state_shares": {"O": 0.63, "Si": 0.04, "Hf": 0.01, "Tl": 0.32}, "lowest_empty_state_shares": {"O": 0.33, "Si": 0.02, "Hf": 0.06, "Tl": 0.59}, "threshold_shift_V": -0.668, "largest_force_left_eV_per_angstrom": 1.225, "dopants": {"Tl": {"effective_coordination_number": 3.24, "oxygen_bond_angstrom": 2.627, "share_of_its_oxygens_on_Si": 0.68, "share_of_its_oxygens_on_Hf": 0.68}}, "Si_O_Si_bridges": 40, "oxygens_on_one_Si": 16, "O_O_bonds": 0}, "structure_from_the_learned_potentials": {"cell_angstrom": [10.5, 10.5, 29.0], "elements": "O O O O O Si Si O Si Si Si Si O O O O O O Si O O O Si O Si Si O Si Si O O O O O O Si O O O O Si O O O O Si Si Si O O O Si Si Si O O O O O O O Si O O O Si O O Si Si O O Hf O O O Hf Hf O O O O Hf O O Hf O O Hf O Hf O O O Hf O O O O O Hf Hf O O O O O O O Hf O O O O O O O Hf Hf Hf Hf O O O O O Hf O O Hf Hf O O Hf Hf O O Hf Hf O Hf Hf O O Tl Tl O Tl Tl Tl O O Tl Tl O Tl", "tags": "000111011101001011000011101100111010001100010100101011000010011110001111122112112121112111222211122221122222211211121122211122222212112112111221111111111111", "positions_angstrom": [[0.65, 7.372, 8.638], [7.923, 1.244, 8.867], [8.606, 9.774, 5.854], [10.399, 3.924, 12.304], [3.457, 0.967, 10.961], [7.839, 6.017, 9.913], [7.054, 9.508, 6.296], [6.66, 6.45, 10.92], [8.38, 2.93, 9.228], [5.086, 6.452, 11.365], [3.577, 5.791, 7.229], [5.211, 7.013, 14.555], [9.646, 9.429, 8.161], [1.666, 3.479, 5.302], [9.097, 7.047, 10.11], [0.365, 2.667, 7.4], [1.071, 9.036, 15.398], [1.884, 5.221, 11.25], [6.63, 6.561, 7.032], [2.725, 1.775, 6.923], [2.504, 6.864, 6.629], [7.392, 6.573, 8.476], [10.144, 2.584, 11.405], [0.983, 1.648, 11.344], [7.436, 1.973, 12.887], [6.426, 0.661, 8.604], [5.636, 0.288, 9.931], [1.325, 4.732, 12.744], [10.016, 9.482, 6.593], [9.395, 3.806, 5.529], [9.863, 2.797, 9.825], [1.022, 6.007, 13.728], [5.12, 10.043, 12.487], [0.58, 0.2, 6.41], [8.786, 1.878, 11.951], [1.262, 1.297, 7.413], [8.175, 3.65, 7.842], [7.003, 2.709, 5.602], [7.912, 4.348, 10.112], [4.426, 4.972, 10.876], [0.353, 3.848, 6.253], [1.536, 0.612, 8.842], [5.041, 6.431, 7.32], [6.076, 1.916, 11.905], [3.737, 4.37, 6.483], [6.48, 5.089, 16.698], [5.783, 1.675, 5.912], [3.136, 2.977, 5.918], [2.215, 3.647, 13.493], [4.432, 2.27, 5.185], [3.638, 7.316, 14.617], [7.929, 3.869, 6.255], [2.963, 4.699, 10.14], [2.148, 1.578, 10.185], [6.676, 9.743, 7.869], [6.801, 7.912, 6.127], [5.627, 1.62, 7.546], [6.175, 0.134, 5.47], [4.146, 7.59, 10.809], [0.434, 5.36, 6.87], [0.163, 8.031, 6.176], [10.055, 8.307, 9.426], [0.106, 9.104, 10.658], [5.409, 6.569, 12.985], [6.07, 8.278, 15.19], [0.928, 6.899, 7.083], [2.892, 5.455, 8.66], [7.207, 5.324, 6.145], [5.043, 0.684, 11.402], [6.512, 2.273, 19.016], [2.617, 3.11, 9.792], [7.478, 0.783, 13.97], [1.419, 0.366, 19.48], [1.392, 0.001, 21.802], [10.137, 8.106, 23.812], [6.19, 0.486, 16.291], [7.571, 1.942, 15.786], [3.14, 1.417, 22.286], [5.397, 5.655, 17.757], [1.425, 2.504, 18.707], [6.641, 0.048, 23.757], [3.481, 6.723, 20.16], [10.138, 6.666, 22.289], [7.99, 5.548, 17.074], [6.585, 1.202, 20.248], [7.912, 8.255, 19.858], [4.888, 7.78, 21.999], [8.543, 8.19, 17.941], [2.362, 7.644, 18.801], [3.139, 1.189, 20.241], [4.889, 9.254, 23.387], [8.4, 5.252, 21.803], [3.139, 0.048, 23.759], [8.386, 7.778, 22.001], [4.809, 0.096, 19.657], [3.399, 4.155, 19.462], [6.352, 9.339, 18.794], [6.635, 8.106, 23.815], [4.888, 2.532, 21.995], [6.64, 5.297, 23.758], [4.889, 4.003, 23.386], [1.475, 4.206, 19.804], [6.614, 6.842, 20.16], [10.142, 5.297, 23.762], [3.139, 5.298, 23.76], [3.14, 8.108, 23.813], [8.4, 0.0, 21.803], [1.391, 5.25, 21.803], [10.141, 0.046, 23.76], [1.738, 7.196, 15.324], [9.482, 6.958, 19.981], [8.389, 2.529, 22.0], [8.675, 10.074, 16.192], [0.734, 8.906, 18.881], [9.929, 4.13, 18.884], [1.388, 7.779, 22.002], [7.5, 3.219, 13.92], [9.629, 6.063, 18.187], [3.137, 6.668, 22.288], [6.636, 6.668, 22.289], [1.389, 9.253, 23.388], [7.819, 1.932, 18.096], [5.912, 5.72, 15.274], [3.266, 9.512, 18.955], [4.894, 0.005, 21.802], [10.141, 2.856, 23.81], [8.389, 9.252, 23.388], [6.637, 2.858, 23.812], [1.392, 2.529, 21.999], [1.391, 4.002, 23.387], [10.305, 9.18, 16.962], [3.141, 2.857, 23.812], [0.461, 0.517, 17.584], [5.041, 5.294, 19.664], [6.638, 1.419, 22.287], [1.175, 5.908, 18.879], [10.189, 1.217, 20.094], [8.392, 4.003, 23.387], [6.948, 9.286, 16.768], [5.11, 1.652, 18.402], [9.866, 2.235, 18.169], [10.14, 1.416, 22.286], [4.89, 5.253, 21.801], [0.07, 7.013, 16.653], [8.476, 5.506, 13.722], [4.158, 10.329, 14.696], [2.777, 7.152, 17.015], [0.928, 1.679, 14.637], [3.525, 2.973, 17.14], [4.593, 3.661, 13.741], [9.476, 2.478, 16.189], [6.41, 3.485, 16.438], [7.505, 9.052, 12.676], [3.728, 8.8, 8.859], [6.364, 3.778, 19.525], [1.865, 8.644, 12.107]]}, "structure_after_r2SCAN": {"cell_angstrom": [10.5, 10.5, 29.0], "elements": "O O O O O Si Si O Si Si Si Si O O O O O O Si O O O Si O Si Si O Si Si O O O O O O Si O O O O Si O O O O Si Si Si O O O Si Si Si O O O O O O O Si O O O Si O O Si Si O O Hf O O O Hf Hf O O O O Hf O O Hf O O Hf O Hf O O O Hf O O O O O Hf Hf O O O O O O O Hf O O O O O O O Hf Hf Hf Hf O O O O O Hf O O Hf Hf O O Hf Hf O O Hf Hf O Hf Hf O O Tl Tl O Tl Tl Tl O O Tl Tl O Tl", "tags": "000111011101001011000011101100111010001100010100101011000010011110001111122112112121112111222211122221122222211211121122211122222212112112111221111111111111", "positions_angstrom": [[0.65, 7.372, 8.638], [7.923, 1.244, 8.867], [8.606, 9.774, 5.854], [10.35, 3.8, 12.224], [3.403, 0.921, 10.906], [7.824, 5.973, 9.916], [7.054, 9.508, 6.296], [6.604, 6.282, 10.93], [8.388, 2.911, 9.218], [4.991, 6.207, 11.24], [3.577, 5.791, 7.229], [4.629, 6.384, 14.407], [9.646, 9.429, 8.161], [1.666, 3.479, 5.302], [9.067, 7.028, 10.097], [0.365, 2.667, 7.4], [0.553, 8.188, 15.378], [1.776, 5.179, 11.116], [6.63, 6.561, 7.032], [2.725, 1.775, 6.923], [2.504, 6.864, 6.629], [7.392, 6.573, 8.476], [10.09, 2.457, 11.386], [0.952, 1.546, 11.374], [7.303, 1.764, 12.793], [6.426, 0.661, 8.604], [5.569, 0.189, 9.861], [1.006, 4.922, 12.564], [10.016, 9.482, 6.593], [9.395, 3.806, 5.529], [9.865, 2.687, 9.802], [0.28, 6.253, 13.169], [4.952, 9.88, 12.392], [0.58, 0.2, 6.41], [8.687, 1.854, 11.926], [1.262, 1.297, 7.413], [8.175, 3.65, 7.842], [7.003, 2.709, 5.602], [7.95, 4.306, 10.097], [4.348, 4.741, 10.76], [0.353, 3.848, 6.253], [1.536, 0.612, 8.842], [5.041, 6.431, 7.32], [6.007, 1.745, 11.773], [3.737, 4.37, 6.483], [5.644, 4.255, 16.428], [5.783, 1.675, 5.912], [3.136, 2.977, 5.918], [1.972, 4.51, 13.838], [4.432, 2.27, 5.185], [3.137, 6.977, 14.475], [7.929, 3.869, 6.255], [2.87, 4.616, 10.066], [2.079, 1.517, 10.177], [6.676, 9.743, 7.869], [6.801, 7.912, 6.127], [5.627, 1.62, 7.546], [6.175, 0.134, 5.47], [4.162, 7.384, 10.602], [0.434, 5.36, 6.87], [0.163, 8.031, 6.176], [10.012, 8.289, 9.412], [-0.012, 9.131, 10.648], [5.036, 6.19, 12.875], [5.61, 7.404, 15.193], [0.928, 6.899, 7.083], [2.892, 5.455, 8.66], [7.207, 5.324, 6.145], [4.958, 0.546, 11.331], [5.641, 1.228, 18.737], [2.484, 3.05, 9.748], [7.431, 0.433, 13.718], [0.588, -0.722, 19.266], [0.531, -1.113, 21.549], [9.276, 6.992, 23.559], [5.669, -0.314, 15.798], [6.888, 1.318, 15.568], [2.279, 0.304, 22.032], [4.656, 4.808, 17.563], [0.58, 1.463, 18.57], [5.78, -1.066, 23.503], [2.624, 5.64, 19.936], [9.277, 5.552, 22.035], [7.217, 4.59, 16.731], [5.717, 0.184, 19.984], [7.094, 7.197, 19.642], [4.027, 6.667, 21.745], [7.824, 7.201, 17.738], [1.634, 6.572, 18.522], [2.322, 0.11, 19.981], [4.028, 8.14, 23.134], [7.539, 4.138, 21.549], [2.278, -1.066, 23.505], [7.525, 6.664, 21.747], [3.971, -0.973, 19.404], [2.567, 3.145, 19.088], [5.633, 8.382, 18.576], [5.774, 6.993, 23.562], [4.028, 1.418, 21.742], [5.779, 4.183, 23.504], [4.028, 2.89, 23.132], [0.664, 3.216, 19.553], [5.77, 5.802, 19.918], [9.281, 4.183, 23.509], [2.278, 4.185, 23.507], [2.279, 6.994, 23.559], [7.539, -1.113, 21.549], [0.53, 4.137, 21.55], [9.28, -1.068, 23.507], [1.259, 6.393, 15.077], [8.659, 5.874, 19.735], [7.528, 1.415, 21.747], [8.128, 9.009, 15.829], [-0.012, 7.816, 18.687], [9.124, 3.153, 18.665], [0.527, 6.665, 21.748], [7.06, 2.85, 13.95], [8.886, 5.074, 17.918], [2.276, 5.554, 22.034], [5.776, 5.554, 22.035], [0.528, 8.14, 23.134], [6.977, 0.972, 17.825], [5.032, 4.937, 15.042], [2.497, 8.435, 18.668], [4.033, -1.109, 21.548], [9.28, 1.743, 23.556], [7.528, 8.138, 23.134], [5.776, 1.744, 23.558], [0.531, 1.415, 21.745], [0.53, 2.889, 23.134], [9.612, 8.1, 16.795], [2.28, 1.743, 23.558], [-0.354, -0.513, 17.406], [4.214, 4.269, 19.395], [5.777, 0.305, 22.033], [0.368, 4.904, 18.593], [9.328, 0.101, 19.87], [7.532, 2.889, 23.133], [6.353, 8.536, 16.598], [4.289, 0.561, 18.067], [9.07, 1.22, 18.035], [9.28, 0.302, 22.032], [4.029, 4.14, 21.548], [-0.61, 6.014, 16.345], [8.06, 5.177, 14.075], [3.527, 9.796, 14.416], [2.156, 5.966, 16.806], [-0.395, 0.046, 14.381], [2.598, 1.944, 16.889], [3.702, 2.906, 13.764], [8.786, 1.572, 16.086], [5.486, 2.658, 16.183], [7.13, 8.594, 12.794], [3.722, 8.786, 8.804], [5.463, 2.728, 19.245], [1.796, 8.363, 11.891]]}, "run_times": ["melt and quench of 2 cells with the learned potential PET-MAD, 64 runs (156 atoms): 1,839 to 5,260 s each on 4 vCPUs (AMD EPYC, Intel Xeon).", "r²SCAN relaxation, 122 runs (156 atoms): 89 to 1,435 s each on 16 vCPUs (AMD EPYC, Intel Xeon).", "HSE06 single point, 4 runs (156 atoms): 441 to 870 s each on 16 vCPUs (AMD EPYC, Intel Xeon)."]}